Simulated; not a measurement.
{"subject": "A step of wet etching: the Si–Si bond of SiH₂(NH₂)–SiH₃, attacked in water by peracetic acid, as an oxidant, with 3 further water molecules", "context": "The cluster is a free molecule that stands for one site of silicon-rich nitride, with no lattice to hold it. The etchant is met in mixtures of HF, H₂O₂ and acetic acid. Clusters and etchants are crossed systematically, so this needn't be a workable etch, and one step's rate isn't a film's etch rate.", "cluster_smiles": "N[SiH2:1][SiH3:2]", "etchant_smiles": "[OH:3][O:4]C(C)=O", "numbered_atoms": "1 is the centre, 2 leaves it, and 3 or an atom like it attacks, and parts from 4. Protons on N, O, S and halogens are free to move, so the names are of the starting forms.", "total_charge": 0, "method": {"search": "A learned potential (OrbMol-v2), with a correction for the solvent that we fitted to DFT, searched at random for the complexes, intermediates and saddles, with protons passing directly or by way of the other molecules. It kept only paths on which the named etchant breaks the named bond, though a water may bind the centre too, and which leave the cluster's other bonds whole. So an attack by another of the molecules, on another bond or on a capping group may be faster. Most of that search ran on a quicker network that we taught to copy the potential, which then refined the lowest. All structures are closed shells, so no path by way of radicals, or of the solid's own electrons and holes, was searched.", "structures_and_vibrations": "B3LYP-D4 in PySCF, in a C-PCM continuum of water with SMD's radii (but at least 2 Å for metals), then converged the lowest candidates, followed each saddle downhill to both its ends by relaxations in short steps, and gave the vibrations, by differences of its forces. Its basis is def2-SVP on H to F, and def2-TZVP on heavier atoms without the main groups' f functions, with diffuse functions on N, chalcogens and halogens. Every structure, vibration and energy here is from DFT or beyond. ", "energies": "Final energies are single points by PySCF, in the def2-TZVPD basis with density fitting, in SMD's continuum of water at 25 °C, with SMD18's radii for Br and I and at least 2 Å for each metal. Elements past Kr have def2's scalar-relativistic core potentials, and there is no other relativity, no spin–orbit coupling and no counterpoise correction. The second continuum is C-PCM, with 1.2 times the van der Waals radii (1.32 Å for H, and at least 2.4 Å for metals) and no surface tensions. The values in a vacuum are on the same structures. There most ions with two or more negative charges don't bind their last electrons, which only the basis holds in. CCSD(T) is a composite estimate of its basis limit in a vacuum, with ωB97M-V's solvation energy added: Hartree–Fock in quadruple zeta, MP2's correlation extrapolated from triple and quadruple zeta (both by PySCF), and Psi4's DLPNO-CCSD(T) less its local MP2 in triple zeta, with its normal cut-offs, but for a tight one on pairs and looser ones on triples. The bases are jun-cc-pV(n+d)Z for H, B to F and Al to Cl, cc-pwCVnZ for the d block, and aug-cc-pwCVnZ less its highest diffuse shell for the heavier p block, with core potentials from Cu on. The d block's outer cores and the heavier p block's d shells are correlated, and other cores are frozen. On 14 small reactions of ours, the local approximation was 0.014 eV (0.6% of their mean size) from canonical CCSD(T) on average, and at most 0.04 eV (3%), and bound every complex a little too weakly.", "charges_and_bond_orders": "Charges, Wiberg's bond orders (both in intrinsic atomic orbitals) and frontier levels are ωB97M-V's in SMD. Atoms are numbered by their lines in that point's own structure, and angles are in degrees.", "free_energies": "A free energy adds to each method's energy the zero-point and thermal terms of a rigid rotor and harmonic oscillator, with Grimme's free-rotor entropy for soft modes, at 1 mol/L. Each state is the lowest arrangement that was found for it, with no symmetry number or entropy of conformers, so values are for one bond. Changes of conformer and of hydrogen bonds, the moves of protons away from an intermediate's centre or within the reactants' and products' complexes, and a metal's uptake of water are all taken to be fast.", "barriers_and_rates": "The barrier is the largest rise in free energy along the path, from the separate reactants, their complex, or any intermediate that is reached before that rise's top. B3LYP-D4, with estimated thermal terms, judges which minima off the path are so reached. But where such a minimum seemed deep enough to raise the barrier, and its way in lay within about 30 kJ/mol of that top, ωB97M-V at 25 °C settles it for all methods. Every method's barrier is along the path that is lowest by ωB97M-V, which needn't be its own lowest. Rates are Eyring's, with no tunnelling or recrossing. The continuum is that of pure water at 25 °C at every temperature, which is a rough stand-in for a hot or concentrated bath, and its own entropy is counted in the energy. Bringing molecules together costs a gas's entropy here, so a barrier from the separate reactants probably grows too fast with temperature, by roughly 15 kJ/mol in 100 K, and these rates give no reliable activation energy."}, "known_errors": "These calculations missed their check against measurements, in every method. On 31 measured rates of molecules in water, ωB97M-V's barriers are 13 kJ/mol (17%) off on average, which is over a hundredfold in rate. It orders 49 of 53 clearly different pairs of molecules' rates rightly, but its differences are about as far off as the measured ones are large. Against 19 etch rates of Si, Ge and their compounds, each taken as one site's barrier, it's 27 kJ/mol (30%) off, and orders only 16 of 21 clear pairs rightly, so it doesn't predict selectivities. Its 22 activation energies are 30 kJ/mol (51%) too low on average. No molecule tested an oxidation, fluoride's attack on Si, or any bond of Si or Ge but Si–O, and nothing tested HfO₂, ZrO₂, a low-k film or any III–V compound but AlN. For Si–Si and Si–H bonds, ωB97M-V's barriers are 4 kJ/mol (5%) off on average against five etch rates of silicon, in baths with no oxidant. In our oxidations by peroxides, ωB97M-V is on average 14 kJ/mol (about 12% of the barrier) above CCSD(T) at 100 highest saddles whose O–O is over 1.7 Å, by up to 49, but on average level with it at 292 shorter ones. So a barrier with a long O–O is probably too high, and its choice between two mechanisms with unlike O–O lengths is unreliable. The products' complex is the lowest oxidised form that was found, which may lie further steps beyond the last saddle. In our own tests, three new searches in place of the one, with an earlier and less thorough way of following them up, moved 102 barriers by 4 kJ/mol (6%) on average, 13 of them by over 10, and by at most 26. Converging and vibrating the structures again in a triple-zeta basis on every atom moved 21 smaller cases' barriers by 1.2 kJ/mol (1.4%) on average, and by at most 4. The forces leave out the grid's response. Adding it, on a finer grid, moved 34 structures' free energies by 0.3 kJ/mol on average (0.4% of a typical barrier), and by at most 3.", "separate_reactants": {"about": "The zero of every level is the cluster alone at 1 mol/L, and the etchant together with its waters at 1 mol/L, each in the continuum.", "cluster": {"centre": "Si2", "centre's_charge": 0.8, "centre's_neighbours": [{"atoms": "Si2–Si3", "group": "SiH₃, which leaves", "length_ang": 2.358, "bond_order": 0.95, "charge": 0.33}, {"atoms": "Si2–N1", "group": "NH₂", "length_ang": 1.734, "bond_order": 0.85, "charge": -1.04, "hydrogen_bonds_accepted": 0, "angle_from_the_leaving_atom": 115}, {"atoms": "Si2–H6", "group": "H", "length_ang": 1.487, "bond_order": 0.93, "charge": -0.16, "angle_from_the_leaving_atom": 108}, {"atoms": "Si2–H7", "group": "H", "length_ang": 1.488, "bond_order": 0.93, "charge": -0.16, "angle_from_the_leaving_atom": 108}], "highest_filled_eV": -9.054, "lowest_empty_eV": 1.137}, "etchant_with_its_waters": {"molecules": "C₂H₄O₃ + 3 H₂O", "highest_filled_eV": -11.032}}, "mechanism": "oxidation in several steps", "lowest_path_found": [{"point": "held point 1", "what": "No clearly lower saddle was found for this part, in which Si2–O4 forms. So B3LYP-D4 held that bond at a series of lengths, and relaxed each structure from its neighbour, starting from an arrangement that the learned potential had searched for. This is that scan's highest point.", "scan's_lengths_ang": [1.86, 1.99, 2.15, 2.31, 2.48], "scan's_B3LYP-D4_energies_above_a_minimum_with_the_bond_whole_kJ_per_mol": [45.2, 41.3, 40.6, 39.2, 36.4], "free_energy_at_25_C_kJ_per_mol": {"ωB97M-V": 21.0, "PBE0-D3(BJ)": 22.3, "r²SCAN-D4": 17.1, "LC-ωPBE-D3(BJ)": 22.5, "ωB97M-V in C-PCM": 27.1}, "energy_without_thermal_terms_by_ωB97M-V_kJ_per_mol": -33.8, "centre": "Si2", "centre's_charge": 0.82, "centre's_neighbours": [{"atoms": "Si2–Si3", "group": "SiH₃, which leaves", "length_ang": 2.361, "bond_order": 0.95, "charge": 0.34}, {"atoms": "Si2–N1", "group": "NH₃", "length_ang": 1.893, "bond_order": 0.58, "charge": -0.76, "hydrogen_bonds_accepted": 0, "angle_from_the_leaving_atom": 119}, {"atoms": "Si2–O4", "group": "O(O)", "length_ang": 1.861, "bond_order": 0.39, "charge": -0.51, "hydrogen_bonds_accepted": 2, "angle_from_the_leaving_atom": 93}, {"atoms": "Si2–H14", "group": "H", "length_ang": 1.537, "bond_order": 0.79, "charge": -0.27, "angle_from_the_leaving_atom": 95}, {"atoms": "Si2–H15", "group": "H", "length_ang": 1.493, "bond_order": 0.88, "charge": -0.16, "angle_from_the_leaving_atom": 126}]}, {"point": "intermediate 1", "what": "an adduct", "molecules": "Si₂C₂H₁₁NO₃ + 3 H₂O", "free_energy_at_25_C_kJ_per_mol": {"ωB97M-V": -19.1, "PBE0-D3(BJ)": -15.4, "r²SCAN-D4": -19.8, "LC-ωPBE-D3(BJ)": -18.7, "ωB97M-V in C-PCM": -14.4}, "energy_without_thermal_terms_by_ωB97M-V_kJ_per_mol": -79.2, "centre": "Si2", "centre's_charge": 0.8, "centre's_neighbours": [{"atoms": "Si2–Si3", "group": "SiH₃, which leaves", "length_ang": 2.353, "bond_order": 0.96, "charge": 0.33}, {"atoms": "Si2–N1", "group": "NH₃", "length_ang": 2.078, "bond_order": 0.4, "charge": -0.77, "hydrogen_bonds_accepted": 0, "angle_from_the_leaving_atom": 90}, {"atoms": "Si2–O4", "group": "O(O)", "length_ang": 1.842, "bond_order": 0.46, "charge": -0.51, "hydrogen_bonds_accepted": 1, "angle_from_the_leaving_atom": 97}, {"atoms": "Si2–H14", "group": "H", "length_ang": 1.483, "bond_order": 0.9, "charge": -0.16, "angle_from_the_leaving_atom": 121}, {"atoms": "Si2–H15", "group": "H", "length_ang": 1.483, "bond_order": 0.91, "charge": -0.17, "angle_from_the_leaving_atom": 118}]}, {"point": "saddle 1", "what": "Between the two ends of its descents, Si2–O5 forms, Si3–O4 forms, Si2–Si3 breaks and O4–O5 breaks.", "unstable_mode_per_cm": "503i", "that_mode_mostly_changes": ["O4–O5", "Si3–O4"], "free_energy_at_25_C_kJ_per_mol": {"ωB97M-V": 25.9, "PBE0-D3(BJ)": 14.3, "r²SCAN-D4": -17.0, "LC-ωPBE-D3(BJ)": 44.7, "ωB97M-V in C-PCM": 31.1}, "energy_without_thermal_terms_by_ωB97M-V_kJ_per_mol": -31.0, "centre": "Si2", "centre's_charge": 0.91, "centre's_neighbours": [{"atoms": "Si2–Si3", "group": "SiH₃(O), which leaves", "length_ang": 2.466, "bond_order": 0.69, "charge": 0.4}, {"atoms": "Si2–N1", "group": "NH₃", "length_ang": 1.974, "bond_order": 0.46, "charge": -0.77, "hydrogen_bonds_accepted": 0, "angle_from_the_leaving_atom": 92}, {"atoms": "Si2–O4", "group": "O(O)(Si)", "length_ang": 1.749, "bond_order": 0.59, "charge": -0.57, "hydrogen_bonds_accepted": 1, "angle_from_the_leaving_atom": 67}, {"atoms": "Si2–O5", "group": "O(C)(O)", "length_ang": 2.901, "bond_order": 0.07, "charge": -0.36, "hydrogen_bonds_accepted": 0, "angle_from_the_leaving_atom": 98}, {"atoms": "Si2–H14", "group": "H", "length_ang": 1.482, "bond_order": 0.9, "charge": -0.18, "angle_from_the_leaving_atom": 127}, {"atoms": "Si2–H15", "group": "H", "length_ang": 1.481, "bond_order": 0.91, "charge": -0.17, "angle_from_the_leaving_atom": 118}], "other_changing_bonds": [{"atoms": "Si3–O4", "length_ang": 2.397, "bond_order": 0.21}, {"atoms": "O4–O5", "length_ang": 1.677, "bond_order": 0.67}]}, {"point": "the products' complex", "molecules": "Si₂C₂H₁₁NO₃ + 3 H₂O", "free_energy_at_25_C_kJ_per_mol": {"ωB97M-V": -559.2, "PBE0-D3(BJ)": -528.6, "r²SCAN-D4": -539.3, "LC-ωPBE-D3(BJ)": -551.5, "ωB97M-V in C-PCM": -554.8}, "energy_without_thermal_terms_by_ωB97M-V_kJ_per_mol": -622.0, "centre": "Si2", "centre's_charge": 1.3, "centre's_neighbours": [{"atoms": "Si2–Si3", "group": "SiH₃(O), which leaves", "length_ang": 3.172, "bond_order": 0, "charge": 1.03}, {"atoms": "Si2–N1", "group": "NH₃", "length_ang": 1.984, "bond_order": 0.43, "charge": -0.78, "hydrogen_bonds_accepted": 0}, {"atoms": "Si2–O4", "group": "O(Si)", "length_ang": 1.655, "bond_order": 0.69, "charge": -1.02, "hydrogen_bonds_accepted": 0}, {"atoms": "Si2–O5", "group": "O(C)", "length_ang": 1.863, "bond_order": 0.45, "charge": -0.64, "hydrogen_bonds_accepted": 0}, {"atoms": "Si2–H14", "group": "H", "length_ang": 1.476, "bond_order": 0.87, "charge": -0.2}, {"atoms": "Si2–H15", "group": "H", "length_ang": 1.478, "bond_order": 0.86, "charge": -0.21}]}], "no_reactants'_complex": "By ωB97M-V at 25 °C, the lowest that was found lies above both the separate reactants and a saddle or held point that leads on from it, so it's left out, and the path starts from the separate reactants.", "ways_into_side_wells": [{"from": "the reactants' complex", "to": "an adduct", "point": "held point 2", "what": "No lower saddle was found for this part, in which Si2–O9 forms and H24 moves from O9 to O4. In its place this is the structure relaxed with Si2–O9 held apart, from which DFT falls to the bonded side when it's let go.", "force_left_on_that_bond_eV_per_ang": 0.14, "free_energy_at_25_C_kJ_per_mol": {"ωB97M-V": 60.2, "PBE0-D3(BJ)": 60.7, "r²SCAN-D4": 59.5, "LC-ωPBE-D3(BJ)": 56.5, "ωB97M-V in C-PCM": 80.6}, "energy_without_thermal_terms_by_ωB97M-V_kJ_per_mol": 2.3, "centre": "Si2", "centre's_charge": 0.72, "centre's_neighbours": [{"atoms": "Si2–Si3", "group": "SiH₃, which leaves", "length_ang": 2.347, "bond_order": 1.0, "charge": 0.41}, {"atoms": "Si2–N1", "group": "NH₃", "length_ang": 1.873, "bond_order": 0.63, "charge": -0.76, "hydrogen_bonds_accepted": 0, "angle_from_the_leaving_atom": 106}, {"atoms": "Si2–O9", "group": "OH₂", "length_ang": 3.365, "bond_order": 0.04, "charge": -0.81, "hydrogen_bonds_accepted": 1, "angle_from_the_leaving_atom": 80}, {"atoms": "Si2–H14", "group": "H", "length_ang": 1.472, "bond_order": 0.95, "charge": -0.12, "angle_from_the_leaving_atom": 118}, {"atoms": "Si2–H15", "group": "H", "length_ang": 1.477, "bond_order": 0.96, "charge": -0.11, "angle_from_the_leaving_atom": 115}]}], "net_reaction": {"about": "That bond's reaction with the neutral reagent, between separate molecules in the continuum with no explicit water, each at 1 mol/L but for water, which is pure. The path's own products may differ from these, as by taking up water. Against eight measured equilibria, ωB97M-V's net reactions are 28 kJ/mol (109%) too favourable for the four in which HF replaces a borate's OH, and 6 (47%) off on average for the rest.", "smiles": "CC(=O)OO + N[SiH2][SiH3] >> CC(=O)O + N[SiH2]O[SiH3]", "free_energy_at_25_C_kJ_per_mol": {"ωB97M-V": -538.1, "PBE0-D3(BJ)": -507.9, "r²SCAN-D4": -515.2, "LC-ωPBE-D3(BJ)": -527.2, "CCSD(T)": -544.4, "ωB97M-V in C-PCM": -538.1}, "energy_without_thermal_terms_by_ωB97M-V_kJ_per_mol": -546.1}, "other_saddles_or_held_points": {"about": "These are the structures' own B3LYP-D4 energies, with no thermal terms, above the separate reactants. None is on the paths above.", "list": [{"between": ["the reactants' complex", "an adduct"], "is_a_saddle": false, "energy_kJ_per_mol": -16.7, "changing_bonds_ang": ["Si–O 3.37"]}, {"between": ["the reactants' complex", "an intermediate with the bond whole"], "is_a_saddle": true, "energy_kJ_per_mol": -15.2, "changing_bonds_ang": ["Si–O 2.50"]}, {"between": ["the products' complex", "an intermediate with the bond whole"], "is_a_saddle": true, "energy_kJ_per_mol": -5.4, "changing_bonds_ang": ["Si–Si 2.40", "Si–O 2.64", "O–O 1.61"]}, {"between": ["intermediate 1", "an adduct"], "is_a_saddle": true, "energy_kJ_per_mol": 1.2, "changing_bonds_ang": ["Si–O 3.00", "Si–O 3.02"]}]}, "starts_in_the_search": 7287, "series": ["Si–SiH₃, with H or NH₂ on the centre, in which what changes is the number of NH₂ groups on the centre", "SiH₂(NH₂)–SiH₃ with each etchant"], "structures_ang": {"the separate cluster": ["N -1.216 -0.726 1.292", "Si -0.247 0.574 0.681", "Si 0.958 0.098 -1.290", "H -2.019 -1.020 0.734", "H -0.733 -1.554 1.643", "H -1.149 1.726 0.414", "H 0.721 0.958 1.743", "H 0.033 -0.290 -2.392", "H 1.900 -1.036 -1.072", "H 1.752 1.271 -1.752"], "held point 1": ["N -1.624 0.911 -0.877", "Si -1.541 -0.232 0.630", "Si -1.516 -2.566 0.279", "O 0.312 -0.085 0.536", "O 0.980 -0.977 -0.387", "C 1.433 -0.390 -1.515", "C 2.241 -1.361 -2.322", "O 1.207 0.768 -1.805", "O 1.715 -0.754 2.867", "O -1.210 3.516 0.227", "O 1.263 2.521 0.951", "H -1.649 1.896 -0.526", "H -0.803 0.875 -1.495", "H -3.073 -0.134 0.715", "H -1.284 0.458 1.928", "H -1.599 -2.872 -1.178", "H -0.329 -3.280 0.823", "H -2.729 -3.156 0.912", "H -2.468 0.765 -1.441", "H 2.090 -2.396 -1.991", "H 1.975 -1.248 -3.382", "H 3.304 -1.094 -2.201", "H 1.196 -0.534 2.063", "H 1.661 -1.719 2.932", "H -1.732 3.707 1.022", "H -0.319 3.248 0.563", "H 1.453 2.555 1.900", "H 1.048 1.578 0.772"], "intermediate 1": ["N -3.128 -0.363 2.131", "Si -1.217 -0.206 1.330", "Si -1.812 -1.720 -0.370", "O 0.461 0.217 0.698", "O 1.337 -0.919 0.750", "C 1.985 -1.133 -0.408", "C 2.897 -2.317 -0.302", "O 1.832 -0.448 -1.402", "O 0.628 3.790 -1.333", "O -0.231 1.310 -2.137", "O 1.809 2.659 0.965", "H -3.203 0.225 2.968", "H -3.867 -0.050 1.493", "H -1.495 1.244 1.182", "H -0.726 -0.760 2.615", "H -2.794 -1.082 -1.289", "H -0.655 -2.177 -1.181", "H -2.474 -2.922 0.210", "H -3.372 -1.316 2.424", "H 3.905 -2.011 -0.620", "H 2.928 -2.725 0.715", "H 2.538 -3.087 -1.002", "H 1.278 4.112 -1.976", "H 0.317 2.923 -1.696", "H 0.438 0.689 -1.774", "H -0.206 1.168 -3.096", "H 1.447 3.122 0.177", "H 1.378 1.778 0.929"], "saddle 1": ["N 2.421 -1.972 0.053", "Si 1.080 -0.708 0.760", "Si -0.777 -2.081 -0.107", "O -0.489 0.029 0.994", "O -0.497 1.465 1.859", "C -1.711 1.786 2.253", "C -1.727 3.083 3.034", "O -2.722 1.135 2.019", "O 1.865 -1.775 -2.773", "O -1.156 1.555 -1.313", "O 0.831 0.743 -3.039", "H 2.327 -2.929 0.408", "H 2.349 -2.012 -0.984", "H 1.770 0.408 0.071", "H 1.503 -0.928 2.162", "H -0.117 -3.299 -0.668", "H -1.697 -2.540 0.961", "H -1.556 -1.462 -1.205", "H 3.371 -1.660 0.287", "H -0.720 3.474 3.223", "H -2.306 3.820 2.456", "H -2.249 2.908 3.987", "H 1.191 -2.414 -3.049", "H 1.438 -0.888 -2.879", "H -2.031 1.279 -1.626", "H -1.003 1.021 -0.504", "H 0.091 1.024 -2.445", "H 0.521 0.937 -3.936"], "the products' complex": ["N -3.126 0.974 0.408", "Si -1.179 1.351 0.465", "Si -0.003 -1.084 2.124", "O -0.996 -0.017 1.378", "O 0.633 1.785 0.510", "C 1.590 1.118 -0.056", "C 2.958 1.733 0.057", "O 1.403 0.034 -0.639", "O -3.071 -1.684 -0.818", "O 3.390 -1.489 -1.791", "O -0.484 -1.650 -1.764", "H -3.640 1.676 -0.134", "H -3.553 0.944 1.340", "H -1.446 2.629 1.152", "H -1.164 1.279 -1.011", "H 0.185 -2.286 1.279", "H -0.643 -1.487 3.400", "H 1.320 -0.481 2.423", "H -3.287 0.052 -0.037", "H 3.702 1.150 -0.498", "H 2.930 2.768 -0.316", "H 3.239 1.776 1.121", "H -3.628 -1.874 -1.587", "H -2.146 -1.680 -1.168", "H 4.245 -1.111 -1.539", "H 2.724 -0.903 -1.361", "H 0.116 -1.009 -1.320", "H -0.070 -2.514 -1.617"], "held point 2": ["N 0.208 -2.215 2.814", "Si 0.610 -0.620 1.919", "Si 1.597 -1.260 -0.112", "O -0.936 1.537 -1.315", "O -1.242 0.159 -1.046", "C -2.390 -0.043 -0.397", "C -2.633 -1.508 -0.155", "O -3.141 0.852 -0.041", "O 0.847 2.393 0.437", "O 2.630 2.844 -1.689", "O 0.785 1.471 -3.313", "H -0.441 -2.815 2.283", "H 1.041 -2.790 3.007", "H -0.708 0.035 1.874", "H 1.519 0.049 2.872", "H 1.835 -0.076 -0.962", "H 0.723 -2.246 -0.789", "H 2.892 -1.906 0.226", "H 2.089 2.780 -0.872", "H -1.833 -2.135 -0.565", "H -2.717 -1.674 0.930", "H -3.595 -1.784 -0.612", "H 0.434 3.108 0.942", "H 0.127 2.052 -0.181", "H -0.242 -2.046 3.726", "H 2.064 2.397 -2.357", "H 0.091 1.472 -2.581", "H 0.386 1.969 -4.041"]}, "run_times": ["search by a learned potential (OrbMol-v2) plus a model of solvation (28 atoms): 751 s on 32 vCPUs (Intel Xeon).", "convergence of saddles, with the descents to their ends, by B3LYP-D4 in C-PCM water, in PySCF, 8 runs (28 atoms): 181 to 1,039 s each on 8 vCPUs (AMD EPYC, Intel Xeon).", "relaxation of the lowest candidates by B3LYP-D4 in C-PCM water, in PySCF, 5 runs (28 atoms): 64 to 698 s each on 8 vCPUs (AMD EPYC, Intel Xeon).", "vibrations by B3LYP-D4 in C-PCM water, in PySCF, 9 runs (18 to 28 atoms): 214 to 1,259 s each on 16 vCPUs (AMD EPYC, Intel Xeon).", "def2-TZVPD single points in PySCF, in four functionals in SMD water, and in ωB97M-V also in C-PCM and a vacuum, 17 runs (8 to 28 atoms): 44 to 1,585 s each on 4 vCPUs (AMD EPYC, Intel Xeon).", "search by a learned potential (OrbMol-v2) plus a model of solvation, 4 runs (11 to 28 atoms): 54 to 1,057 s each on 16 vCPUs (AMD EPYC).", "relaxed scan of a bond by B3LYP-D4 in C-PCM water, in PySCF (28 atoms): 262 s on 8 vCPUs (Intel Xeon).", "search by a learned potential (OrbMol-v2) plus a model of solvation, 3 runs (8 to 10 atoms): 22 to 279 s each on 4 vCPUs (AMD EPYC, Intel Xeon).", "relaxation of the lowest candidates by B3LYP-D4 in C-PCM water, in PySCF, 5 runs (8 to 18 atoms): 30 to 246 s each on 4 vCPUs (AMD EPYC).", "vibrations by B3LYP-D4 in C-PCM water, in PySCF, 4 runs (8 to 11 atoms): 50 to 116 s each on 4 vCPUs (AMD EPYC)."]}